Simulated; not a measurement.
{"formula": "BaTe", "space_group": "Fm-3m", "property": "the gap and the moments in a hybrid functional", "method": {"name": "a hybrid functional, starting from the crystal as relaxed in r²SCAN+rVV10", "program": "dft", "settings": {"hybrid": "r2SCANh"}, "run_in": "r²SCANh", "as_run": ["The DFT code calculated the crystal as relaxed in r²SCAN+rVV10, with no atom moved, in r²SCANh, which has 10% exact exchange at every range, with the rest of exchange and correlation from r²SCAN."], "in_general": "Bands and any moments are made self-consistent in the hybrid from the ground state's magnetic order, with atoms held and without spin–orbit coupling. The less a crystal screens, the more exact exchange it needs. In our tests against 125 nonmagnetic solids' measured gaps, HSE06 was mostly nearer where PBE0 gave under 5 eV, which averaged 0.5 too wide. PBE0 was nearer above. Beyond 6.5 eV both fell short. The DFT code gives the levels and the moments, and our own scripts find the band edges among them.", "caveats": ["Spin–orbit coupling, which is left out, may narrow this gap. In our tests on 257 tellurides, pooled over methods from PBE and r²SCAN to hybrids and G₀W₀, it took 0.2 eV off the gap in the median, and up to 0.6."]}, "notes": ["The DFT code calculated the crystal as relaxed in r²SCAN+rVV10, with no atom moved, in r²SCANh, which has 10% exact exchange at every range, with the rest of exchange and correlation from r²SCAN."], "values": {"band_gap_by_r²SCANh_in_eV": 2.44}, "structure": {"cell": {"a": 7.016}, "sites": [["Ba", "4a", 0, 0, 0], ["Te", "4b", 0.5, 0.5, 0.5]], "relaxed_in": "r²SCAN+rVV10", "starting_structure": "a measured one from the Crystallography Open Database"}, "notes_on_the_results": {"notes": ["Band gap (r²SCANh): 2.44 eV, indirect, from Γ to X. The least direct gap is 2.83 eV, at X. Spin–orbit coupling, which is left out, may narrow this gap. In our tests on 257 tellurides, pooled over methods from PBE and r²SCAN to hybrids and G₀W₀, it took 0.2 eV off the gap in the median, and up to 0.6. r²SCAN+rVV10's own gap is 1.91 eV, and its least direct gap is 2.28 eV."]}, "run_times": {"this_calculation": ["r²SCANh single point with band energies (2 atoms, 5×5×5 k-mesh, bands at 1 k-point): 11 s on 16 vCPUs (Intel Xeon)."]}}